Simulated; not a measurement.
{"formula": "Zr3TaRu4", "space_group": "Pmmm", "property": "orbital make-up of the electronic states", "method": {"name": "r²SCAN, with Löwdin's projections of the states", "program": "our DFT code", "known_error": "In our tests on 61 crystals, our DFT code and VASP agreed within 0.05 eV on a centre and 1 point on a share nine times in ten, but another choice of orbitals often changes a share by 10 to 60% of itself, and typically moves a centre by 0.1 eV, or by 0.3 for an early metal's d and 0.7 for a metal's p."}, "notes": ["Our DFT code projects the states on free atoms' orbitals, made orthogonal by Löwdin's method, and our own script averages over energy, so counts and shares are approximate.", "A shell's centre is the mean energy of the middle 80% of its filled states, over all its element's atoms, and its marks are the means around their 10% and 90% points. Its count includes its share of the bonds, so a formally empty shell has one too.", "Energies are from the Fermi level, and states are counted down to −12 eV, or −17 for Zr 4d and Ta 5d. A shell may have gaps between its marks, so its centre is a mean and needn't be a level. Weight in a distant band can pull a mark far out, and the centre too.", "Densities of states are of both spins, and are converged to about 5%, except beside narrow peaks and in dips. Those at the Fermi level are averaged over about 0.1 eV, so beside a steep edge they take in its tail.", "The rest of the states lies in shells that aren't named, such as most elements' outer s, or in no orbital, as between the atoms. Most metals' empty p shells aren't projected on, so their neighbours' counts and shares take in part of that weight.", "These states are calculated without spin–orbit coupling, which would split Ta 5d."], "structure": {"cell": {"a": 3.227, "b": 4.576, "c": 9.141}, "sites": [["Zr", "1a", 0, 0, 0], ["Zr", "2r", 0, 0.5, 0.2529], ["Ta", "1c", 0, 0, 0.5], ["Ru", "1f", 0.5, 0.5, 0], ["Ru", "1h", 0.5, 0.5, 0.5], ["Ru", "2s", 0.5, 0, 0.2593]], "relaxed_in": "r²SCAN", "starting_structure": "a calculated one from the Alexandria database"}, "values": {"filled_shells": {"Zr 4d": {"electrons_per_atom": 2.9, "centre_eV": -3.26, "lower_mark_eV": -4.9, "upper_mark_eV": -1.2}, "Ta 5d": {"electrons_per_atom": 3.7, "centre_eV": -3.55, "lower_mark_eV": -5.2, "upper_mark_eV": -1.2}, "Ru 4d": {"electrons_per_atom": 7.4, "centre_eV": -3.21, "lower_mark_eV": -4.8, "upper_mark_eV": -1.8}}, "states_at_the_fermi_level_per_eV_per_atom": 0.48, "mean_states_per_eV_per_atom_in_ranges_from_the_fermi_level": {"−1.5 to 0 eV": 0.3, "−0.3 to 0 eV": 0.32, "0 to 0.3 eV": 0.72, "0 to 1.5 eV": 1.26}, "shares_at_the_fermi_level_percent": {"Ru 4d": 56, "Zr 4d": 24, "Ta 5d": 13, "the rest": 7}, "states_at_the_fermi_level_per_eV_per_atom_of_its_element": {"Zr 4d": 0.31, "Ta 5d": 0.49, "Ru 4d": 0.53}}, "ground_state": {"method": "r²SCAN", "program": "our DFT code", "energy_above_hull_meV_per_atom": 22, "magnetic_order": "none"}, "notes_on_the_results": {"notes": ["Within 1.5 eV of the Fermi level the density of states, per eV and atom and averaged over about 0.1 eV, is highest (1.50) at +0.65 eV. Within 1.5 eV of the Fermi level it is lowest (0.24) at −0.30 eV."]}, "run_times": {"this_property": ["Our DFT code, r²SCAN single point with density of states (8 atoms, 352 k-points, 2,240-point k-mesh for the density of states): 29 s on 16 vCPUs (AMD EPYC)."]}}